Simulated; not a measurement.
{"formula": "Sc4RuZnGa2", "space_group": "R-3m", "property": "Mössbauer parameters", "of": {"nucleus": "99Ru"}, "method": {"name": "r²SCAN", "program": "dft", "known_error": "In our tests its isomer shifts missed 11 measured ones by 0.06 mm/s on average, of a range of 1.9."}, "notes": ["The parameters are for atoms at rest. Velocities are for the γ ray of 89.4 keV. The coupling is eQVzz, for the excited level's tabulated quadrupole moment Q of +231 mb (Stone, IAEA, INDC(NDS)-0833, 2021).", "The isomer shift is against Ru metal, from the density at the nucleus by a straight line that is fitted to the measured shifts of 11 sites. Four of those are complex ions, which we calculated in salts of our own choice. We haven't compared this nucleus's calculated couplings with measured ones."], "values": {"sites": {"Ru": {"isomer_shift_mm_per_s": 0.01, "quadrupole_coupling_mm_per_s": 0.13, "Vzz_1e21_V_per_m2": 1.71, "asymmetry": 0, "Vzz_axis": "along c (towards a neighbouring Sc)"}}}, "structure": {"cell": {"a": 4.662, "c": 22.783}, "sites": [["Sc", "6c", 0, 0, 0.1222], ["Sc", "6c", 0, 0, 0.373], ["Ru", "3a", 0, 0, 0], ["Zn", "3b", 0, 0, 0.5], ["Ga", "6c", 0, 0, 0.2494]], "relaxed_in": "r²SCAN", "starting_structure": "a calculated one from the Alexandria database"}, "ground_state": {"method": "r²SCAN", "program": "dft", "energy_above_hull_meV_per_atom": 7, "magnetic_order": "none"}, "notes_on_the_results": {"notes": ["By Löwdin's projections, Ru's d orbitals hold 7.48 electrons, and dxy + dx²−y² − (dxz + dyz)/2 − dz² is +0.04, with z along the axis of Vzz. These counts move charge from anions to cations, so they compare only between sites with like neighbours, and to about 0.03 electron. A positive imbalance makes Vzz more positive, but uneven p orbitals, which aren't counted, often outweigh it."]}, "run_times": {"this_property": ["r²SCAN single point with electric field gradients (8 atoms, 2,916 k-points): 17 s on 16 vCPUs (AMD EPYC).", "r²SCAN single point with electric field gradients (8 atoms, 1,372 k-points): 28 s on 4 vCPUs (AMD EPYC).", "r²SCAN single point (8 atoms, 784 k-points): 17 s on 4 vCPUs (AMD EPYC).", "Together these used 7.5 vCPU-minutes."]}}